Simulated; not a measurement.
{"property": "XPS core-level shifts at a defect", "host": "rutile TiO₂", "formula": "TiO2", "space_group": "P4_2/mnm", "defect": "F on a site of O next to Mg on a site of Ti", "symbol": "F_O–Mg_Ti(-1)", "charge": -1, "series": ["Core-level shifts of F in rutile TiO₂", "Core-level shifts of Mg in rutile TiO₂", "Core-level shifts of the host's atoms around a guest on a site of O next to Mg on a site of Ti in rutile TiO₂"], "method": "Every value is calculated by DFT, and not measured, in the plane-wave PAW program VASP 6.6.1. The cell has 144 sites, on a lattice from r²SCAN in our DFT code, with one mean-value k-point, a cutoff of 410 eV and the PAW files F, Mg_GW, O and Ti_sv. The start is the lowest state of this charge in an earlier search of many sites, shapes and spins, in r²SCAN and HSE06. Its relaxation is in the meta-GGA r²SCAN, as a closed shell. That state's bonds, charges and core levels are used to choose at most three atoms, within 5.5 Å of the defect. On that structure, r²SCAN, the screened hybrid HSE06 and the GGA PBEsol give each one's binding energy as the difference of two total energies (ΔSCF), without and with a whole core hole. Its electron leaves the cell, the valence electrons relax, and the atoms and the other core electrons are held. The hole has no spin, and there is no spin–orbit coupling. Such an energy holds a constant of the PAW file, so only its shift is given, from a reference in the same supercell. Our own code aligns each cell with the perfect one by its far atoms' core levels, and takes out the potential of a charged defect's images, as Kumagai and Oba's point charges (Phys. Rev. B 89, 195205) in the crystal's calculated static permittivity. Bader charges are from critic2, with the smooth valence density summed in the whole density's basins, so they can differ from all-electron ones. The warm-ups start from neutral atoms' density, which in a charged cell draws a harmless warning from VASP's mixer (BRMIX).", "definitions": "A positive shift is to a higher binding energy. It's that between two peaks of one sample, with one Fermi level, in the limit of few defects. A defect that moves the Fermi level also moves all the peaks together, which isn't counted. A charged defect's own potential is counted, with no screening by free carriers or by a nearby defect of the other sign. The initial-state part is from the Kohn–Sham core level in the ground state, and the screening part is the rest, which is negative where the electrons screen the hole better than at the reference. The final state is the one that an SCF with a closed shell reached, and there are no satellites, widths or intensities. Few atoms lie beside a dilute defect, so a shift doesn't show that its peak could be seen. A small v is a vacancy.", "lab_check": "This method missed its lab check, whose mark was a mean miss of 25%. On 36 shifts of a host's atom with one or two known bonds changed, r²SCAN's mean miss was 0.63 eV, or 56% of the measured shifts' mean size (59% in HSE06 and 52% in PBEsol). Of the 34 that were measured at 0.3 eV or more, it gave 33 the right sign and 1 almost no shift, but it gave the smaller shift of Si–H in silicon the wrong sign. All are lines of O, C, Si, Ge or As, so no metal's line was checked, and none was measured at a lone defect in a bulk crystal. They are of the same bond at a surface, at an interface or in a film, where its strain, screening and charge differ. Our shift was too large in 13 of the 14 where our defect was charged (mostly O–H), and too small in 15 of the 22 where it was neutral. On 6 shifts between two forms of a guest, mostly in heavily doped or implanted samples, r²SCAN's mean miss was 2.55 eV (89%), with every sign right. Most of that miss is from two shifts in SiO₂ between forms of opposite charge, which it made about 2.5 times too large.", "known_error": "In our tests in r²SCAN, a cell about twice as large moved 35 shifts at 16 charged defects by a mean 0.02 eV (1.5% of their mean size) and at most 0.08, and 12 shifts at 6 neutral ones by a mean 0.04 eV (6%) and at most 0.15, at a deep defect in silicon. A cutoff of 600 eV with harder PAW files for the light elements moved 20 shifts by a mean 0.01 eV (0.7%). Like atoms' core levels in the perfect cells differ by up to 0.04 eV, and mostly by under 0.01, so a shift of under 0.1 eV means little. Searching 61 defects again, with three times the random moves, found a lower state at 7 of their 183 stable charges (4%).", "notes": ["In our test on one pair of gas molecules, the frozen core of this PAW file for Mg made the Mg 2p shift 13% larger than all-electron ΔSCF's in PySCF."], "lines": [{"line": "F 1s", "atom": "F1", "which": "the defect's own F", "neighbours_in_r²SCAN": "1 Mg at 2.01 Å, 2 Ti at 2.09 to 2.11 Å and 1 O at 2.59 Å", "Bader_charge_in_r²SCAN_e": -0.8, "against": "the line of F_O(+1) in the same crystal", "shift_eV": {"r²SCAN": -0.05, "HSE06": -0.12, "PBEsol": -0.01}, "agreement_between_methods": "The three methods don't settle the sign, as at least one is within 0.1 eV of zero. They span 0.11 eV.", "parts_in_r²SCAN_eV": {"initial_state": -0.28, "screening": 0.23}, "alignment_and_images_included_in_r²SCAN_eV": -0.03, "reference_sites_in_r²SCAN": [{"neighbours": "3 Ti at 2.11 to 2.12 Å and 1 O at 2.54 Å", "Bader_charge_e": -0.78}]}, {"line": "Mg 2p", "atom": "Mg2", "which": "the defect's own Mg", "neighbours_in_r²SCAN": "1 F at 2.01 Å and 5 O at 2.02 to 2.04 Å", "Bader_charge_in_r²SCAN_e": 1.69, "against": "the line of Mg_Ti(-2) in the same crystal", "shift_eV": {"r²SCAN": 0.18, "HSE06": 0.21, "PBEsol": 0.16}, "agreement_between_methods": "The three methods agree on the sign. They span 0.05 eV, or 27% of their mean size.", "parts_in_r²SCAN_eV": {"initial_state": 0.1, "screening": 0.08}, "alignment_and_images_included_in_r²SCAN_eV": -0.03, "reference_sites_in_r²SCAN": [{"neighbours": "6 O at 2.03 to 2.04 Å", "Bader_charge_e": 1.69}]}, {"line": "O 1s", "atom": "O7", "which": "the O whose bonds the defect changes most, or one of several such, which is on or near a site of its own, 2.0 Å from the nearest part of the defect", "neighbours_in_r²SCAN": "2 Ti at 1.85 to 1.89 Å and 1 Mg at 2.04 Å", "Bader_charge_in_r²SCAN_e": -1.18, "against": "the line of O in the perfect crystal", "shift_eV": {"r²SCAN": -0.18, "HSE06": -0.23, "PBEsol": -0.16}, "agreement_between_methods": "The three methods agree on the sign. They span 0.07 eV, or 37% of their mean size.", "parts_in_r²SCAN_eV": {"initial_state": -0.3, "screening": 0.12}, "alignment_and_images_included_in_r²SCAN_eV": -0.06, "reference_sites_in_r²SCAN": [{"neighbours": "3 Ti at 1.95 to 1.98 Å", "Bader_charge_e": -1.17}]}], "structure_in_r²SCAN": {"shape": "One F lies on a 3-fold site of O, with 1 Mg at 2.01 Å, 2 Ti at 2.09 to 2.11 Å and 1 O at 2.59 Å. One Mg lies on a 6-fold site of Ti, with 1 F at 2.01 Å and 5 O at 2.02 to 2.04 Å. Those two atoms are 2.01 Å apart.", "largest_force_eV_per_Å": 0.03, "triplet_above_the_closed_shell_at_this_structure_and_k_point_eV": 2.39, "nearest_and_most_shifted_atoms": {"columns": "atom, x, y and z (Å from the defect's middle), Bader charge (e), and initial-state shift (eV; F 1s, Mg 2p, O 1s and Ti 2p) from its own site in the perfect crystal, or for one of the defect's own atoms from its reference", "rows": ["F1 0.464 -0.464 -0.759 -0.80 -0.28", "Mg2 -0.464 0.464 0.759 +1.69 +0.10", "O3 -1.369 1.371 -0.809 -1.19 -0.29", "O4 -1.883 -0.983 0.756 -1.17 -0.21", "O5 0.983 1.884 0.754 -1.17 -0.21", "O6 -1.382 1.385 2.317 -1.18 -0.29", "O7 0.467 -0.467 2.314 -1.18 -0.30", "Ti8 -0.542 0.554 -2.279 +2.33 -0.11", "Ti9 1.952 -1.960 -0.706 +2.33 -0.11", "O10 2.732 -0.941 -2.182 -1.18 -0.01", "O11 0.940 -2.734 -2.182 -1.17 -0.01", "O12 -1.832 -0.945 -2.196 -1.18 -0.04", "O13 2.725 -0.933 0.745 -1.18 +0.00", "O14 0.949 1.836 -2.196 -1.18 -0.04", "O15 0.933 -2.726 0.746 -1.18 +0.00", "Ti16 -0.471 0.467 3.669 +2.33 -0.20", "O17 -1.368 1.371 -3.698 -1.15 +0.20", "O18 3.256 -3.256 -0.714 -1.16 +0.16"]}, "references": {"F_O(+1)": "One F lies on a 3-fold site of O, with 3 Ti at 2.11 to 2.12 Å and 1 O at 2.54 Å.", "Mg_Ti(-2)": "One Mg lies on a 6-fold site of Ti, with 6 O at 2.03 to 2.04 Å."}, "primitive_cell_Å": ["0.0000 0.0000 2.9532", "4.5962 0.0000 0.0000", "0.0000 4.5962 0.0000"], "supercell_matrix": [[3, 0, 2], [-3, 2, 0], [-3, 0, 2]], "nearest_image_Å": 12.8}, "run_times": ["r²SCAN relaxation in VASP, with core levels and a triplet's single point, 3 runs (144 atoms): 824 to 1,656 s each on 16 vCPUs (AMD EPYC).", "r²SCAN relaxation of the perfect cell in VASP, with core levels and Bader charges (144 atoms): 364 s on 16 vCPUs (AMD EPYC).", "r²SCAN single point in VASP, and its Bader charges in critic2, 4 runs (144 atoms): 232 to 291 s each on 16 vCPUs (AMD EPYC, Intel Xeon).", "r²SCAN single points without a core hole and with each, in VASP, from a semilocal warm-up, 4 runs (144 atoms): 408 to 1,012 s each on 16 vCPUs (AMD EPYC, Intel Xeon).", "HSE06 single point without a core hole, in VASP, from a semilocal warm-up, 4 runs (144 atoms): 1,307 to 1,834 s each on 16 vCPUs (AMD EPYC, Intel Xeon).", "HSE06 single point with a core hole, in VASP, from a semilocal warm-up, 6 runs (144 atoms): 1,921 to 3,038 s each on 16 vCPUs (AMD EPYC, Intel Xeon).", "PBEsol single points without a core hole and with each, in VASP, from a semilocal warm-up, 4 runs (144 atoms): 181 to 373 s each on 16 vCPUs (AMD EPYC, Intel Xeon).", "PBEsol single point without a core hole, in VASP, from a semilocal warm-up (144 atoms): 177 s on 16 vCPUs (AMD EPYC)."]}